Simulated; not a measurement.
{"formula": "BiNiO3", "space_group": "P-1", "property": "band gap", "method": {"name": "HSE06, without phonons or spin–orbit coupling, but for the values that name the coupling", "program": "dft", "known_error": "In our tests on 44 magnetic insulators of 3d metals, HSE06 missed the measured gap, mostly an edge of absorption, by 0.7 eV on average, and was usually too wide."}, "notes": ["The least direct gap is taken within one spin.", "That is with the moments along c, and is only an estimate, since a magnet's band edges may be other states in the two methods.", "Coordinates of k are in the reciprocal axes of the conventional cell.", "The remaining notes are on the crystal's structure and ground state.", "The measured crystal that matches it was made under high pressure, and may be only metastable at normal pressure.", "r²SCAN+U can choose the wrong magnetic order, or give one to a crystal that really has none."], "structure": {"cell": {"a": 5.403, "b": 5.666, "c": 7.734, "alpha": 92.12, "beta": 90.05, "gamma": 91.71}, "sites": [["Bi", "2i", 0.0087, 0.5548, 0.2311], ["Bi", "2i", 0.4891, 0.0594, 0.2773], ["Ni", "1a", 0, 0, 0], ["Ni", "1b", 0, 0, 0.5], ["Ni", "1e", 0.5, 0.5, 0], ["Ni", "1h", 0.5, 0.5, 0.5], ["O", "2i", 0.1434, 0.0349, 0.7494], ["O", "2i", 0.1659, 0.328, 0.0306], ["O", "2i", 0.2151, 0.2699, 0.4128], ["O", "2i", 0.317, 0.8342, 0.0859], ["O", "2i", 0.3281, 0.8126, 0.4565], ["O", "2i", 0.3933, 0.5781, 0.7589]], "relaxed_in": "r²SCAN+U (U = 2.4 eV on Ni)", "starting_structure": "a calculated one from the Open Quantum Materials Database"}, "values": {"band_gap_eV": 1.52, "gap_type": "indirect", "valence_top_at": "zone-boundary point k = (0.5, −0.5, 0.5)", "conduction_bottom_at": "zone-boundary point k = (0.5, 0, 0)", "least_direct_gap_eV": 1.83, "least_direct_gap_at": "zone-boundary point k = (0, 0.5, 0)", "band_gap_with_spin_orbit_eV": 1.53, "sizes_of_the_largest_moments_within_atomic_spheres_μB": {"Ni": 1.69}}, "measured": ["Measured: band gap 1.1 eV (triclinic distorted perovskite, powder, soft X-ray emission and absorption).", "Measured: ordered moment 1.76 μB (for Ni, 5 K, neutron powder diffraction)."], "ground_state": {"method": "r²SCAN+U", "program": "dft", "energy_above_hull_meV_per_atom": 26, "band_gap_eV": 0.89, "band_gap_with_spin_orbit_eV": 0.9, "magnetic_order": "ferrimagnetic"}, "notes_on_the_results": {"notes": ["Both edges belong to the spin of the positive moments.", "The gap with spin–orbit coupling is HSE06's, plus the 0.01 eV that the coupling adds to the gap in r²SCAN+U on this structure.", "The remaining notes are on the crystal's structure and ground state.", "The crystal's relaxation began in space group Pnma with 20 atoms in the primitive cell, and didn't keep that symmetry.", "Its opposed Ni moments are equal, as in an antiferromagnet, and it counts as ferrimagnetic only because no symmetry relates their sites."]}, "run_times": {"this_property": ["HSE06 single point with band energies (20 atoms, 32 k-points, bands at 4 k-points, spin-polarised): 62 s on 16 vCPUs (AMD EPYC)."]}}